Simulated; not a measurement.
{"formula": "IrPd2Zn5", "space_group": "I4/mmm", "property": "orbital make-up of the electronic states", "method": {"name": "r²SCAN, with Löwdin's projections of the states", "program": "our DFT code", "known_error": "In our tests on 61 crystals, our DFT code and VASP agreed within 0.05 eV on a centre and 1 point on a share nine times in ten, but another choice of orbitals often changes a share by 10 to 60% of itself, and typically moves a centre by 0.1 eV, or by 0.3 for an early metal's d and 0.7 for a metal's p."}, "notes": ["Our DFT code projects the states on free atoms' orbitals, made orthogonal by Löwdin's method, and our own script averages over energy, so counts and shares are approximate.", "A shell's centre is the mean energy of the middle 80% of its filled states, over all its element's atoms, and its marks are the means around their 10% and 90% points. Its count includes its share of the bonds, so a formally empty shell has one too.", "In our tests against measurement (in arXiv:1505.05245 and arXiv:2007.11150), r²SCAN put the d states of Zn and Cd 1.6 to 3.2 eV too high.", "Energies are from the Fermi level, and states are counted down to −12 eV, or −17 for Zn 3d. A shell may have gaps between its marks, so its centre is a mean and needn't be a level. Weight in a distant band can pull a mark far out, and the centre too.", "Densities of states are of both spins, and are converged to about 5%, except beside narrow peaks and in dips. Those at the Fermi level are averaged over about 0.1 eV, so beside a steep edge they take in its tail.", "These states are calculated without spin–orbit coupling, which would split Ir 5d."], "caution": "Some of these results are doubtful; see the notes after them.", "structure": {"cell": {"a": 3.897, "c": 14.551}, "sites": [["Ir", "2a", 0, 0, 0], ["Pd", "4e", 0, 0, 0.2464], ["Zn", "2b", 0, 0, 0.5], ["Zn", "8g", 0, 0.5, 0.1268]], "relaxed_in": "r²SCAN", "starting_structure": "a calculated one from the Alexandria database"}, "values": {"filled_shells": {"Ir 5d": {"electrons_per_atom": 8.6, "centre_eV": -2.56, "lower_mark_eV": -5.4, "upper_mark_eV": -1.1}, "Pd 4d": {"electrons_per_atom": 9.5, "centre_eV": -3.21, "lower_mark_eV": -5.5, "upper_mark_eV": -1.7}, "Zn 3d": {"electrons_per_atom": 10.0, "centre_eV": -7.54, "lower_mark_eV": -8.2, "upper_mark_eV": -6.8}}, "states_at_the_fermi_level_per_eV_per_atom": 0.25, "mean_states_per_eV_per_atom_in_ranges_from_the_fermi_level": {"−1.5 to 0 eV": 0.44, "−0.3 to 0 eV": 0.28, "0 to 0.3 eV": 0.24, "0 to 1.5 eV": 0.27}, "shares_at_the_fermi_level_percent": {"Ir 5d": 19, "Pd 4d": 14, "Zn 3d": 2, "the rest": 64}, "states_at_the_fermi_level_per_eV_per_atom_of_its_element": {"Ir 5d": 0.38, "Pd 4d": 0.14, "Zn 3d": 0.008}}, "ground_state": {"method": "r²SCAN", "program": "our DFT code", "energy_above_hull_meV_per_atom": 42, "magnetic_order": "none"}, "notes_on_the_results": {"notes": ["Within 1.5 eV of the Fermi level the density of states, per eV and atom and averaged over about 0.1 eV, is highest (0.87) at −1.45 eV. Within 1.5 eV of the Fermi level it is lowest (0.24) at +0.10 eV.", "The rest of the states lies in shells that aren't named, such as most elements' outer s, or in no orbital, as between the atoms. At the Fermi level it is so large that the named shells are a poor description. Most metals' empty p shells aren't projected on, so their neighbours' counts and shares take in part of that weight."]}, "run_times": {"this_property": ["Our DFT code, r²SCAN single point with density of states (8 atoms, 10×10×10 k-mesh, 18×18×18 k-mesh for the density of states): 24 s on 16 vCPUs (AMD EPYC)."]}}